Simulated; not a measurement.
{"formula": "Na2CaVO(PO4)2", "space_group": "Pnma", "property": "magnetic ground state among collinear orders", "method": {"name": "r²SCAN+U (U = 1 eV on V)", "program": "dft", "known_error": "On oxides and halides with a U in our tests, it told rightly whether a magnet has a net moment or is an antiferromagnet in 158 of 184, missed measured ordered moments by 0.3 μB on average, and gave an order to 10 of 11 that really have none. Its competing phases and elements may have used any of our builds. Put on one zero, their energies agreed within 0.13 meV per atom in nine of ten, but about one magnetic run in fifty ended in another state."}, "notes": ["The moments are spins alone, and a site's is that within a sphere whose radius is about 0.4 of its atom's shortest bond.", "A label such as O1 counts that element's sites, in the structure's order.", "A U can give moments to a compound with one d electron that really has none, as it does the metal SrVO₃, and VO₂, whose ions really pair."], "caution": "Some of these results are doubtful; see the notes after them.", "values": {"magnetic_order": "ferromagnetic", "kind_of_order_is_decided_in_this_method": false, "net_moment_μB_per_formula_unit": 1.0, "magnetisation_T": 0.067, "site_moments_μB": {"V": 0.73, "O1": -0.12}, "list_of_orders": [{"order": "spins opposed in half of the V–V pairs at 5.13 Å and all at 5.38 Å", "energy_meV_per_magnetic_atom": -0.1}, {"order": "spins opposed in half of the V–V pairs at 5.13 Å and half at 5.38 Å", "energy_meV_per_magnetic_atom": -0.1}, {"order": "spins opposed in half of the V–V pairs at 5.13 Å and none at 5.38 Å", "energy_meV_per_magnetic_atom": -0.1}, {"order": "spins opposed in none of the V–V pairs at 5.13 Å and all at 5.38 Å", "energy_meV_per_magnetic_atom": 0.0}, {"order": "parallel spins", "energy_meV_per_magnetic_atom": 0}, {"order": "spins opposed in all of the V–V pairs at 5.13 Å and half at 5.38 Å", "energy_meV_per_magnetic_atom": 0.0}]}, "structure": {"cell": {"a": 10.51, "b": 6.565, "c": 10.047}, "sites": [["Na", "8d", 0.2134, 0.003, 0.1343], ["Ca", "4c", 0.0603, 0.25, 0.4109], ["V", "4c", 0.0329, 0.25, 0.8068], ["P", "4c", 0.321, 0.25, 0.9181], ["P", "4c", 0.4098, 0.25, 0.3639], ["O", "4c", 0.1105, 0.25, 0.6682], ["O", "4c", 0.1746, 0.25, 0.9359], ["O", "4c", 0.2745, 0.25, 0.3056], ["O", "4c", 0.3559, 0.25, 0.7697], ["O", "4c", 0.4073, 0.25, 0.5162], ["O", "8d", 0.0122, 0.5646, 0.8088], ["O", "8d", 0.124, 0.564, 0.4883]], "relaxed_in": "r²SCAN+U (U = 1 eV on V)", "starting_structure": "a measured one from the Crystallography Open Database"}, "ground_state": {"method": "r²SCAN+U", "program": "dft", "energy_above_hull_meV_per_atom": 0}, "notes_on_the_results": {"notes": ["By their coarse meshes of k-points, the list's energies can be several meV off.", "The lowest orders that were compared lie within 1 meV per magnetic atom of each other, so in this method the crystal would order only below about 10 K, if at all, unless other pairs of spins couple more strongly.", "The magnetic order is undecided, since the lowest states are too close to rank with confidence. One of them has opposed spins and no net moment, and the values are for another.", "This is the lowest state found from 13 collinear starts. The list's distances and energies, per V, are from rougher runs with fewer k-points, on the structure relaxed from parallel spins. The differences below zero are too small for those runs to tell, and the lowest had no final run. In the rougher runs, an opposed order at −0.1 meV per V has a gap in r²SCAN+U that is 0.10 eV wider than parallel spins'. The list leaves out further states, from 0.0 up.", "The electrons with a U may settle in several states, and this is the lowest that a search found in this cell."]}}